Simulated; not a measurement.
{"formula": "BaSc2F8", "space_group": "C2", "property": "Raman spectrum", "method": {"name": "harmonic modes at Γ, from force constants, Born charges and Raman tensors by perturbation theory in r²SCAN, with Placzek's formula for a powder's areas at 532 nm and 300 K, off resonance", "program": "The DFT code, with our own scripts for the modes, their symmetries and their areas", "known_error": "In our tests on 40 insulators, half of 110 measured Raman lines were met within 1.4%, and nine in ten within 7%; the line of largest area was the one that is measured strongest in 8 of 10 crystals (whose spectra we took from memory), and no efficiency was set against a measured one."}, "notes": ["Strongest means of largest area. Widths aren't calculated, and a narrow line may stand taller.", "Only a few kinds of bond are examined in naming a mode's motion, so it may also stretch others.", "Stability away from Γ wasn't calculated.", "The remaining notes are on the crystal's structure and ground state.", "The gap of a halide in r²SCAN is typically 25 to 35% too narrow, by our tests."], "caution": "The crystal's structure or ground state is in some doubt; see the notes after the results.", "structure": {"cell": {"a": 14.132, "b": 4.801, "c": 4.908, "beta": 100.45}, "sites": [["Ba", "2a", 0, 0, 0], ["Sc", "4c", 0.1909, 0.6351, 0.7115], ["F", "4c", 0.0836, 0.4651, 0.8593], ["F", "4c", 0.0965, 0.8905, 0.5067], ["F", "4c", 0.2002, 0.3684, 0.4047], ["F", "4c", 0.2013, 0.9147, 0.0374]], "relaxed_in": "r²SCAN", "starting_structure": "a calculated one from the Alexandria database"}, "values": {"lines_allowed_by_symmetry": 30, "strongest_line_cm-1": 568, "strongest_line_percent_of_area": 15, "strongest_line_efficiency_1e-9_per_cm_per_sr": 12, "total_efficiency_1e-9_per_cm_per_sr": 80, "lines": [{"frequency_cm-1": 75, "symmetry": "A", "area_percent_of_strongest": 41, "kinetic_energy_and_motion": "F 87%"}, {"frequency_cm-1": 91, "symmetry": "B", "area_percent_of_strongest": 29, "kinetic_energy_and_motion": "Ba 55%, F 31%"}, {"frequency_cm-1": 91, "symmetry": "A", "area_percent_of_strongest": 27, "kinetic_energy_and_motion": "Ba 46%, F 42%"}, {"frequency_cm-1": 96, "symmetry": "B", "area_percent_of_strongest": 12, "kinetic_energy_and_motion": "F 51%, Ba 45%"}, {"frequency_cm-1": 117, "symmetry": "B", "area_percent_of_strongest": 19, "kinetic_energy_and_motion": "F 88%"}, {"frequency_cm-1": 131, "symmetry": "B", "area_percent_of_strongest": 32, "kinetic_energy_and_motion": "F 92%"}, {"frequency_cm-1": 138, "symmetry": "A", "area_percent_of_strongest": 39, "kinetic_energy_and_motion": "F 90%"}, {"frequency_cm-1": 147, "symmetry": "A", "area_percent_of_strongest": 30, "kinetic_energy_and_motion": "F 95%"}, {"frequency_cm-1": 163, "symmetry": "B", "area_percent_of_strongest": 12, "kinetic_energy_and_motion": "F 90%"}, {"frequency_cm-1": 178, "symmetry": "A", "area_percent_of_strongest": 11, "kinetic_energy_and_motion": "F 68%, Sc 31%"}, {"frequency_cm-1": 185, "symmetry": "B", "area_percent_of_strongest": 8, "kinetic_energy_and_motion": "F 64%, Sc 34%"}, {"frequency_cm-1": 187, "symmetry": "A", "area_percent_of_strongest": 22, "kinetic_energy_and_motion": "F 89%"}, {"frequency_cm-1": 208, "symmetry": "A", "area_percent_of_strongest": 17, "kinetic_energy_and_motion": "F 77%, Sc 22%"}, {"frequency_cm-1": 213, "symmetry": "B", "area_percent_of_strongest": 16, "kinetic_energy_and_motion": "F 88%"}, {"frequency_cm-1": 231, "symmetry": "B", "area_percent_of_strongest": 24, "kinetic_energy_and_motion": "F 84%"}, {"frequency_cm-1": 236, "symmetry": "A", "area_percent_of_strongest": 15, "kinetic_energy_and_motion": "F 79%, Sc 21%"}, {"frequency_cm-1": 263, "symmetry": "A", "area_percent_of_strongest": 56, "kinetic_energy_and_motion": "F 98%"}, {"frequency_cm-1": 268, "symmetry": "B", "area_percent_of_strongest": 3, "kinetic_energy_and_motion": "F 99%"}, {"frequency_cm-1": 310, "symmetry": "A", "area_percent_of_strongest": 37, "kinetic_energy_and_motion": "F 62%, Sc 38%"}, {"frequency_cm-1": 324, "symmetry": "B", "area_percent_of_strongest": 7, "kinetic_energy_and_motion": "F 72%, Sc 27%"}, {"frequency_cm-1": 337, "symmetry": "A", "area_percent_of_strongest": 29, "kinetic_energy_and_motion": "F 62%, Sc 38%; stretches Sc–F"}, {"frequency_cm-1": 345, "symmetry": "B", "area_percent_of_strongest": 9, "kinetic_energy_and_motion": "F 76%, Sc 24%"}, {"frequency_cm-1": 418, "symmetry": "A", "area_percent_of_strongest": 15, "kinetic_energy_and_motion": "F 94%; stretches Sc–F"}, {"frequency_cm-1": 436, "symmetry": "B", "area_percent_of_strongest": 4, "kinetic_energy_and_motion": "F 72%, Sc 28%; stretches Sc–F"}, {"frequency_cm-1": 453, "symmetry": "A", "area_percent_of_strongest": 8, "kinetic_energy_and_motion": "F 79%, Sc 21%; stretches Sc–F"}, {"frequency_cm-1": 456, "symmetry": "B", "area_percent_of_strongest": 5, "kinetic_energy_and_motion": "F 59%, Sc 41%; stretches Sc–F"}, {"frequency_cm-1": 485, "symmetry": "A", "area_percent_of_strongest": 22, "kinetic_energy_and_motion": "F 65%, Sc 35%; stretches Sc–F"}, {"frequency_cm-1": 495, "symmetry": "B", "area_percent_of_strongest": 3, "kinetic_energy_and_motion": "F 54%, Sc 45%; stretches Sc–F"}, {"frequency_cm-1": 565, "symmetry": "B", "area_percent_of_strongest": 28, "kinetic_energy_and_motion": "F 99%; stretches Sc–F"}, {"frequency_cm-1": 568, "symmetry": "A", "area_percent_of_strongest": 100, "kinetic_energy_and_motion": "F 72%, Sc 28%; stretches Sc–F"}], "optical_modes_by_where_symmetry_allows_them": {"Raman and infrared": "15A + 15B"}, "mean_electronic_permittivity": 2.33}, "ground_state": {"method": "r²SCAN", "program": "dft", "energy_above_hull_meV_per_atom": 23, "magnetic_order": "none"}, "notes_on_the_results": {"notes": ["In the vibration at 568 cm⁻¹, with the largest move of an atom taken as 0.1 Å, the first-order changes of length include −0.04 to +0.14 Å for Sc–F (1.95 to 2.07 Å long, and changing most at 1.95) and −0.08 to −0.01 Å for Ba–F (2.66 to 3.03 Å long, and changing most at 2.66).", "For the three strongest lines, the sites with at least 15% of the kinetic energy are: F2 (44%), Sc (28%) and F1 (27%) in the A line at 568 cm⁻¹; F2 (45%), F3 (21%) and F1 (19%) in the A line at 263 cm⁻¹; F3 (31%), F2 (24%) and F4 (24%) in the A line at 75 cm⁻¹. An element's sites are numbered in the structure's order.", "Polar modes are given at their transverse frequencies, with only the Raman area that is scattered within about 15 cm⁻¹ of those. Their longitudinal and oblique waves scatter at other frequencies, up to 633 cm⁻¹, and are left out of the lines, the total and the shares.", "The remaining notes are on the crystal's structure and ground state.", "Another structure of this formula, one built by analogy with a form of BaY₂F₈, in space group C2/m, lies 7 meV per atom below the crystal."]}, "run_times": {"this_property": ["r²SCAN DFPT Γ-point phonons, permittivity and Born charges with their ground state (11 atoms, 60 k-points, further k-points of its own for the field's response): 38 s on 16 vCPUs (Intel Xeon).", "r²SCAN DFPT Raman tensors and χ⁽²⁾ with their ground state (11 atoms, 20 k-points, 50-point k-mesh for the density and further k-points of its own for the field's response): 25 s on 16 vCPUs (Intel Xeon).", "Together these used 17 vCPU-minutes."]}}